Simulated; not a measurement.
{"formula": "CuZn2AlTe4", "space_group": "I-42m", "property": "point defect", "of": {"defect": "Mg on Al's site"}, "method": {"name": "HSE06 supercell at one k-point, with the atoms held where r²SCAN+rVV10 left them after a search in PBEsol, and corrected for its size", "program": "VASP 6.6.1, with our DFT code for the band gap and the permittivities, and pydefect 0.10.1 for the correction", "known_error": "Only two deep acceptors' levels were checked, which were 0.06 and 0.13 eV deeper than measured."}, "notes": ["Charges from +1 to −1 were calculated, in a supercell of 48 atoms whose images lie 11.3 Å apart. There, at one mean-value k-point, away from Γ, VASP relaxed six defect structures with PBEsol, and then, with r²SCAN+rVV10, the best at each charge that the defect held. A relaxation stops, often at its first step in the second functional, once it is predicted to gain under 4 meV more in the first or 8 meV in the second, and that gain is counted. One that runs out of steps may have up to 50 meV left. The size correction (after Kumagai and Oba) uses a static permittivity of 10.2 to 10.3 by axis.", "Only the nearest neighbours are listed, so longer bonds may be left out.", "The remaining notes are on the crystal's structure and ground state.", "r²SCAN+rVV10 puts Cu's and Ag's filled d levels too high, so such a compound's gap is typically 0.6 to 1.1 eV too narrow, and can close.", "With spin–orbit coupling a gap in r²SCAN+rVV10 is usually too narrow, so it needn't be nearer the real one than the gap without."], "caution": "Some of these results are doubtful; see the notes after them.", "structure": {"cell": {"a": 6.049, "c": 12.053}, "sites": [["Cu", "2a", 0, 0, 0], ["Zn", "4d", 0, 0.5, 0.25], ["Al", "2b", 0, 0, 0.5], ["Te", "8i", 0.2457, 0.2457, 0.1226]], "relaxed_in": "r²SCAN+rVV10", "starting_structure": "a calculated one from the Alexandria database"}, "values": {"host_band_gap_eV": 2.26, "stable_charges": [0, -1], "transition_levels": [{"charges": "0/-1", "above_valence_band_eV": null, "below_conduction_band_eV": null}]}, "ground_state": {"method": "r²SCAN+rVV10", "program": "our DFT code", "energy_above_hull_meV_per_atom": 0, "magnetic_order": "none"}, "notes_on_the_results": {"notes": ["VASP then ran HSE06 on two of the defect's structures and on the perfect cell, with the atoms held. Those are the states that were stable in r²SCAN or might become so, and the hybrid hasn't tested any other charge. The valence-band top is the perfect cell's highest level, moved by r²SCAN's step from its k-point to the true top, and the gap of 2.3 eV is HSE06's by our DFT code. These values leave out spin–orbit coupling, which narrows the ground state's gap by 0.18 eV.", "A carrier is widely spread in the hybrid. In so small a cell its exchange with itself and the size correction then make its level too deep, so that isn't settled. In our tests such acceptors came out 0.15 to 0.35 eV deeper than measured.", "As the Fermi level rises through the gap, the defect's charge goes from 0 to −1. (0/−1) isn't settled, and came out 0.18 eV above the valence-band top and 2.08 eV below the conduction-band bottom. No positive state was found to be stable in the gap.", "Counting from the valence-band top, the study from r²SCAN+rVV10's energies, in the same gap, has (0/−1) shallow, about 0.054 eV from the valence-band top by a hydrogen-like model.", "At a charge of −1, it has 4 Te at 2.73 Å, where Al had 4 Te at 2.63 Å. At a charge of 0, with one unpaired electron, it has 4 Te at 2.72 to 2.75 Å, where Al had 4 Te at 2.63 Å.", "At a charge of 0 a carrier has a wide orbital, which in so small a cell gains up to 0.10 eV too much by exchange with itself, so it may be bound that much less."]}, "run_times": {"this_property": ["Our DFT code, r²SCAN single point, 2 runs (8 atoms): 7 s (75 k-points) and 10 s (200 k-points) on 4 vCPUs (AMD EPYC).", "Our DFT code, r²SCAN single point with band energies, 3 runs (8 atoms, 75 k-points): from 7 s (bands at 13 k-points) to 11 s (bands at 49 k-points) on 4 vCPUs (AMD EPYC), summing to 27 s.", "Our DFT code, HSE06 single point with band energies (8 atoms, 75 k-points, bands at 4 k-points): 73 s on 16 vCPUs (AMD EPYC).", "Our DFT code, r²SCAN DFPT Γ-point phonons, permittivity and Born charges with their ground state (8 atoms, 75 k-points, 7×7×7 k-mesh for the density and further k-points of its own for the field's response): 34 s on 16 vCPUs (AMD EPYC).", "pydefect, finite-size charge corrections, 6 runs: 2 to 3 s each on 4 vCPUs (AMD EPYC), summing to 17 s.", "Its runs, timed or not, include those on the perfect crystal, and the semilocal search for the defect's structures."]}}